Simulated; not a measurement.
{"material": "amorphous SiO₂/largely crystalline HfO₂ with an oxide layer of 75% Ce and 25% Ta", "family": "dipole layers between amorphous silica and largely crystalline hafnia", "design": {"dopant": "Ce", "codopant": "Ta", "share": 25}, "added_cations_1e14_per_cm2": {"Ce": 5.44, "Ta": 1.81}, "method": "Learned potentials made this structure. NEP89 quenched the two films, and PET-MAD relaxed them, and then, with every mass set to 25 u, melted the middle of the stack at 5000 K, held it at 3200 K for 4.5 ps, cooled it to 1400 K in 9 ps and then to 100 K, and relaxed it. r²SCAN at 500 eV (PAW, Γ point, dipole correction) then relaxed it for up to 12 steps, towards 0.12 eV/Å. Atoms tagged 0 stayed where the potentials put them, and those tagged 2 moved as one body. The undoped stacks' and crystalline oxides' values were calculated beforehand in the DFT code, with the same PAW files. A threshold shift is the vacuum step of a blank, which is the same stack with a layer of HfO₂, less this stack's.", "check_against_measurements": "This method missed its check: for six elements, differences between mean shifts were 0.32 V off, where 0.25 was allowed and predicting no change gives 0.44. That supports a large change's direction, and not its size. The other quantities are unchecked. No measured shift was compared for Ce.", "limits": "There is no silicon channel, gate metal or fixed charge, and the layer was put at the interface by hand. The potentials have no explicit long-range electrostatics. PET-MAD's energies favour large dipoles more than r²SCAN's do, so it probably exaggerates differences between layers. The slab's free faces can set its gap. The melt's height is fixed by an assumed volume for each oxide, which the added thickness mostly repeats.", "note": "This is one small glass. Its step scatters from glass to glass by 0.6 to 1.2 V, depending on the layer, so only the mean of many is a prediction. A state's shares are as the DFT code divides it among the atoms, and another division would give other shares.", "zero_of_the_shifts": "The blank only adds HfO₂ to HfO₂, which should shift nothing, yet its vacuum step lies 0.26 ± 0.05 V from that of the stack with no layer, for an unknown cause. So the zero of these shifts is unsure by about that much, and those from the blank were mostly more negative than the measured ones.", "threshold_shift_of_all_cells_V": {"mean": -0.373, "standard_error": 0.055, "cells": 120, "mean_from_the_stack_with_no_layer": -0.098}, "r2SCAN": {"vacuum_step_hafnia_less_silica_eV": -1.346, "slab_gap_eV": 1.182, "highest_filled_state_shares": {"O": 0.95, "Si": 0.0, "Hf": 0.05, "Ce": 0.0, "Ta": 0.0}, "lowest_empty_state_shares": {"O": 0.04, "Si": 0.0, "Hf": 0.0, "Ce": 0.96, "Ta": 0.0}, "threshold_shift_V": 0.05, "largest_force_left_eV_per_angstrom": 0.339, "dopants": {"Ce": {"effective_coordination_number": 5.33, "oxygen_bond_angstrom": 2.279, "share_of_its_oxygens_on_Si": 0.43, "share_of_its_oxygens_on_Hf": 0.53}, "Ta": {"effective_coordination_number": 5.21, "oxygen_bond_angstrom": 1.953, "share_of_its_oxygens_on_Si": 0.0, "share_of_its_oxygens_on_Hf": 0.73}}, "Si_O_Si_bridges": 40, "oxygens_on_one_Si": 16, "O_O_bonds": 0}, "structure_from_the_learned_potentials": {"cell_angstrom": [10.5, 10.5, 29.0], "elements": "O O Si O O O O Si O O O Si O O O Si O Si Si O O O O O O O Si O Si Si O O O Si O O Si O Si O Si O O O O Si O O Si O Si O O O O Si O O Si O O Si Si O O Si Si O Si Si O O O O Hf O O O O O O O O O Hf Hf O Hf Hf O O Hf O Hf O O O Hf O Hf Hf O O O O O O Hf Hf O O O Hf Hf O O Hf O Hf O O Hf O O O Hf O O O O Hf Hf O Hf O O O Hf O O O O Hf Hf Ce O Ta Ce O O O Ce O O Ce O O O O O Ce O O O O O Ta Ce O", "tags": "1000100110000110010010110010011010101111100110011111001110000100111100112212111222122212111221121121212122212211121212112222122111122211211121211111111111111111111111111", "positions_angstrom": [[6.618, 8.516, 9.758], [10.329, 9.98, 5.237], [3.38, 1.358, 5.94], [6.757, 5.049, 8.134], [0.822, 9.329, 9.681], [6.169, 8.656, 5.437], [4.841, 9.188, 7.619], [4.074, 9.041, 11.545], [9.29, 3.169, 12.816], [3.032, 5.545, 5.012], [8.821, 7.913, 5.313], [7.364, 7.682, 5.98], [7.902, 3.769, 6.165], [9.023, 7.011, 9.459], [4.245, 1.667, 10.348], [0.332, 0.782, 6.056], [10.494, 8.426, 7.346], [3.672, 2.371, 8.986], [10.331, 9.633, 8.435], [9.469, 2.91, 8.161], [9.464, 4.9, 10.817], [4.723, 3.605, 8.761], [5.732, 5.526, 10.634], [6.454, 0.484, 8.904], [10.488, 4.592, 6.457], [1.016, 7.548, 5.046], [1.224, 2.252, 10.732], [3.54, 8.05, 5.674], [9.413, 3.357, 6.601], [5.833, 6.399, 12.072], [1.082, 3.604, 11.636], [0.295, 0.471, 7.659], [10.287, 1.526, 10.573], [10.304, 8.426, 5.715], [4.983, 5.678, 13.268], [1.853, 0.997, 5.62], [1.046, 8.448, 11.041], [7.376, 6.644, 12.582], [3.697, 1.379, 11.865], [8.088, 1.929, 14.592], [10.208, 4.294, 12.129], [9.912, 2.078, 5.733], [6.963, 6.157, 5.677], [7.018, 3.276, 10.05], [0.624, 5.101, 8.875], [3.625, 4.202, 5.778], [1.872, 6.428, 7.178], [5.067, 7.854, 11.966], [7.999, 8.166, 9.03], [4.319, 9.509, 10.023], [6.011, 4.404, 9.459], [2.105, 2.639, 9.416], [3.558, 1.579, 7.547], [3.666, 2.724, 5.089], [8.024, 1.119, 12.064], [5.581, 9.622, 9.028], [2.53, 8.571, 11.633], [4.324, 0.111, 5.473], [2.386, 6.914, 5.694], [5.187, 4.408, 6.146], [7.48, 7.823, 7.58], [10.222, 5.982, 9.887], [4.714, 9.126, 6.018], [2.556, 3.998, 7.002], [0.777, 6.891, 10.702], [6.23, 0.8, 17.287], [7.848, 2.409, 13.05], [2.057, 1.194, 11.684], [6.7, 4.818, 6.523], [1.29, 4.928, 7.414], [10.425, 5.477, 13.172], [8.822, 9.627, 9.014], [6.38, 5.683, 23.924], [1.13, 8.437, 22.163], [4.588, 5.227, 19.696], [1.122, 5.709, 21.972], [8.742, 9.318, 14.255], [4.396, 3.323, 18.808], [7.681, 6.96, 18.948], [4.634, 8.439, 22.151], [4.633, 0.464, 21.966], [6.38, 0.433, 23.919], [6.453, 9.634, 20.419], [2.878, 5.684, 23.917], [9.883, 9.557, 22.46], [8.128, 1.72, 23.556], [3.48, 8.904, 14.798], [8.129, 6.969, 23.553], [7.877, 9.44, 16.036], [2.408, 1.863, 19.998], [4.626, 2.398, 15.618], [4.63, 1.722, 23.55], [4.629, 3.187, 22.161], [1.23, 3.508, 19.605], [7.282, 10.239, 18.02], [9.88, 8.121, 23.988], [3.577, 4.938, 15.463], [7.684, 0.454, 19.929], [6.378, 8.124, 23.975], [7.01, 6.04, 16.966], [4.63, 6.974, 23.545], [1.802, 4.285, 17.871], [6.378, 2.874, 23.984], [7.021, 2.174, 17.279], [1.126, 3.184, 22.16], [9.877, 5.68, 23.924], [8.136, 8.434, 22.163], [4.424, 1.397, 19.911], [9.875, 4.304, 22.453], [9.877, 2.872, 23.981], [9.629, 9.901, 20.097], [6.417, 4.685, 20.336], [9.472, 8.06, 18.885], [2.876, 4.305, 22.453], [10.146, 3.128, 16.33], [2.883, 8.123, 23.974], [5.002, 3.822, 14.094], [9.883, 0.431, 23.932], [8.306, 5.189, 19.73], [2.319, 2.094, 16.525], [2.877, 2.873, 23.98], [2.883, 9.556, 22.449], [8.136, 0.458, 21.975], [4.631, 5.709, 21.968], [2.305, 7.039, 17.23], [1.128, 1.72, 23.552], [2.884, 0.432, 23.917], [2.816, 4.496, 20.408], [0.397, 7.052, 15.142], [3.061, 9.887, 20.019], [8.101, 3.325, 16.104], [6.38, 4.305, 22.455], [8.126, 3.18, 22.16], [1.127, 6.971, 23.552], [1.628, 10.43, 17.569], [0.817, 0.734, 14.787], [8.127, 5.708, 21.971], [1.146, 0.183, 19.58], [0.996, 8.536, 19.196], [5.122, 5.777, 17.723], [1.125, 0.462, 21.971], [6.348, 1.852, 20.118], [6.386, 9.556, 22.45], [3.61, 3.55, 16.941], [9.13, 7.005, 13.841], [10.478, 8.901, 12.199], [2.852, 8.272, 18.635], [4.06, 7.153, 15.719], [3.723, 7.084, 19.692], [9.192, 8.232, 17.019], [4.086, 8.872, 17.319], [10.002, 0.305, 13.145], [6.46, 4.5, 15.63], [0.22, 1.818, 18.712], [8.241, 1.685, 9.577], [6.05, 0.019, 15.87], [6.589, 3.357, 12.977], [4.759, 0.815, 18.0], [10.128, 6.197, 18.808], [6.682, 7.696, 15.891], [3.54, 0.231, 15.88], [4.247, 10.434, 12.415], [9.902, 4.067, 20.343], [9.325, 0.4, 16.57], [3.975, 2.568, 12.894], [8.015, 4.46, 17.944], [0.398, 1.362, 16.629], [0.386, 5.746, 16.656], [8.778, 5.554, 15.738]]}, "structure_after_r2SCAN": {"cell_angstrom": [10.5, 10.5, 29.0], "elements": "O O Si O O O O Si O O O Si O O O Si O Si Si O O O O O O O Si O Si Si O O O Si O O Si O Si O Si O O O O Si O O Si O Si O O O O Si O O Si O O Si Si O O Si Si O Si Si O O O O Hf O O O O O O O O O Hf Hf O Hf Hf O O Hf O Hf O O O Hf O Hf Hf O O O O O O Hf Hf O O O Hf Hf O O Hf O Hf O O Hf O O O Hf O O O O Hf Hf O Hf O O O Hf O O O O Hf Hf Ce O Ta Ce O O O Ce O O Ce O O O O O Ce O O O O O Ta Ce O", "tags": "1000100110000110010010110010011010101111100110011111001110000100111100112212111222122212111221121121212122212211121212112222122111122211211121211111111111111111111111111", "positions_angstrom": [[6.62, 8.494, 9.767], [10.329, 9.98, 5.237], [3.38, 1.358, 5.94], [6.757, 5.049, 8.134], [0.855, 9.324, 9.643], [6.169, 8.656, 5.437], [4.841, 9.188, 7.619], [4.042, 9.032, 11.549], [8.978, 3.035, 12.43], [3.032, 5.545, 5.012], [8.821, 7.913, 5.313], [7.364, 7.682, 5.98], [7.902, 3.769, 6.165], [9.025, 6.994, 9.513], [4.263, 1.609, 10.262], [0.332, 0.782, 6.056], [10.494, 8.426, 7.346], [3.66, 2.378, 8.955], [10.331, 9.633, 8.435], [9.469, 2.91, 8.161], [9.598, 5.125, 11.102], [4.723, 3.605, 8.761], [5.553, 5.54, 10.529], [6.423, 0.439, 8.829], [10.488, 4.592, 6.457], [1.016, 7.548, 5.046], [1.135, 2.051, 10.571], [3.54, 8.05, 5.674], [9.413, 3.357, 6.601], [5.639, 6.327, 11.981], [0.962, 3.323, 11.577], [0.295, 0.471, 7.659], [10.206, 1.35, 10.354], [10.304, 8.426, 5.715], [4.672, 5.625, 13.102], [1.853, 0.997, 5.62], [1.041, 8.486, 11.016], [7.185, 6.39, 12.476], [3.571, 1.294, 11.698], [7.793, 1.714, 14.158], [10.198, 4.059, 12.195], [9.912, 2.078, 5.733], [6.963, 6.157, 5.677], [7.037, 3.326, 10.041], [0.59, 5.087, 8.889], [3.625, 4.202, 5.778], [1.872, 6.428, 7.178], [5.036, 7.857, 11.989], [8.001, 8.146, 9.031], [4.318, 9.478, 10.032], [5.995, 4.398, 9.434], [2.081, 2.624, 9.362], [3.558, 1.579, 7.547], [3.666, 2.724, 5.089], [7.744, 0.97, 11.696], [5.571, 9.584, 9.023], [2.502, 8.584, 11.644], [4.324, 0.111, 5.473], [2.386, 6.914, 5.694], [5.187, 4.408, 6.146], [7.48, 7.823, 7.58], [10.277, 6.01, 9.928], [4.714, 9.126, 6.018], [2.556, 3.998, 7.002], [0.872, 6.912, 10.68], [5.836, 0.619, 16.758], [7.544, 2.276, 12.642], [2.003, 0.935, 11.389], [6.7, 4.818, 6.523], [1.29, 4.928, 7.414], [10.495, 4.906, 13.513], [8.823, 9.601, 9.011], [5.997, 5.312, 23.408], [0.747, 8.066, 21.648], [4.246, 4.95, 19.219], [0.738, 5.338, 21.456], [8.186, 8.928, 13.725], [4.053, 3.044, 18.364], [7.377, 6.646, 18.664], [4.25, 8.068, 21.636], [4.249, 0.093, 21.451], [5.997, 0.062, 23.404], [6.059, 9.282, 19.872], [2.494, 5.314, 23.402], [9.499, 9.186, 21.945], [7.745, 1.349, 23.041], [3.1, 8.635, 14.352], [7.746, 6.598, 23.038], [7.32, 9.115, 15.512], [2.021, 1.521, 19.462], [4.345, 2.179, 15.246], [4.247, 1.351, 23.034], [4.245, 2.817, 21.645], [0.872, 3.188, 19.136], [6.945, 10.06, 17.436], [9.496, 7.751, 23.473], [3.201, 4.657, 15.131], [7.312, 0.082, 19.421], [5.994, 7.753, 23.46], [6.829, 5.952, 16.578], [4.246, 6.603, 23.029], [1.413, 3.941, 17.388], [5.994, 2.503, 23.469], [6.673, 1.959, 16.755], [0.742, 2.814, 21.645], [9.494, 5.309, 23.408], [7.752, 8.063, 21.648], [4.072, 1.088, 19.442], [9.492, 3.933, 21.938], [9.493, 2.501, 23.466], [9.247, 9.51, 19.584], [6.041, 4.316, 19.843], [9.143, 7.664, 18.35], [2.493, 3.934, 21.938], [9.799, 2.786, 15.897], [2.5, 7.752, 23.459], [4.718, 3.702, 13.829], [9.5, 0.06, 23.417], [7.917, 4.824, 19.291], [1.963, 1.761, 16.091], [2.494, 2.502, 23.465], [2.5, 9.185, 21.934], [7.752, 0.087, 21.46], [4.248, 5.338, 21.452], [2.004, 6.699, 16.71], [0.745, 1.349, 23.037], [2.501, 0.061, 23.402], [2.441, 4.172, 19.896], [-0.031, 7.121, 14.819], [2.668, 9.535, 19.526], [7.76, 3.177, 15.673], [5.996, 3.934, 21.939], [7.743, 2.81, 21.645], [0.743, 6.6, 23.037], [1.221, 10.101, 17.096], [0.712, 0.481, 14.37], [7.744, 5.337, 21.456], [0.757, -0.176, 19.133], [0.624, 8.195, 18.633], [4.913, 5.616, 17.327], [0.742, 0.091, 21.456], [5.995, 1.499, 19.624], [6.003, 9.186, 21.934], [3.236, 3.209, 16.54], [9.106, 6.801, 13.313], [10.366, 8.837, 12.095], [2.495, 7.96, 18.134], [3.816, 6.861, 15.304], [3.313, 6.772, 19.22], [8.396, 7.786, 16.566], [3.718, 8.612, 16.842], [9.514, 0.078, 13.17], [6.162, 4.385, 15.235], [-0.217, 1.424, 18.227], [8.176, 1.649, 9.45], [5.625, -0.188, 15.348], [6.258, 3.186, 12.662], [4.391, 0.562, 17.517], [9.804, 5.842, 18.111], [6.076, 7.454, 15.414], [3.144, -0.056, 15.3], [4.192, 10.441, 12.415], [9.538, 3.735, 19.831], [9.061, -0.018, 15.72], [3.593, 2.55, 12.671], [7.629, 4.207, 17.478], [0.064, 1.026, 16.234], [0.175, 5.323, 15.994], [8.51, 5.307, 15.321]]}, "run_times": ["melt and quench of 2 cells with the learned potential PET-MAD, 64 runs (169 atoms): 2,068 to 5,326 s each on 4 vCPUs (AMD EPYC, Intel Xeon).", "r²SCAN relaxation, 127 runs (169 atoms): 461 to 5,617 s each on 16 vCPUs (AMD EPYC, Intel Xeon).", "HSE06 single point, 4 runs (169 atoms): 771 to 1,297 s each on 16 vCPUs (AMD EPYC, Intel Xeon)."]}